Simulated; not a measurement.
{"formula": "K2SeBr6", "space_group": "P4/mnc", "property": "phonon spectrum", "method": {"name": "harmonic phonons by finite displacements in r²SCAN+rVV10", "program": "Our DFT code for the forces and phonopy 4.13 for the interpolation, with our own scripts for the force constants and sums", "known_error": "In our tests of r²SCAN, 11 of 136 crystals with a measured structure had an imaginary mode, and in 7 crystals whose lowest mode was at 20i to 73i cm⁻¹, VASP's lay within 9 cm⁻¹ of it."}, "notes": ["The force constants are from frozen waves at 6 distinct wavevectors, on a superlattice that is at least 14 Å across.", "The LO–TO splitting is from Born charges and ε∞ found by perturbation theory in our DFT code with r²SCAN.", "The optical frequencies at Γ are without the shift of the longitudinal modes.", "The zone's boundary is listed only where a wave doubles the cell.", "The dispersion's lines are in the reciprocal axes of the conventional cell, and run from Γ up to the wave that doubles the primitive cell. A point with * is interpolated, which is least sure for the lowest branches, and can make a real mode imaginary. At ζ = 0 the longitudinal modes have their shift for that direction.", "A negative frequency is an imaginary one.", "The remaining notes are on the crystal's structure and ground state.", "The gap of a halide in r²SCAN+rVV10 is typically 25 to 35% too narrow, by our tests."], "caution": "Some of these results are doubtful; see the notes after them.", "values": {"has_imaginary_modes": true, "most_imaginary_frequency_cm-1": -15, "most_imaginary_at": "Γ", "highest_frequency_cm-1": 253, "optical_frequencies_at_gamma_cm-1": [-15, -15, 32, 32, 34, 43, 43, 46, 46, 49, 50, 60, 61, 61, 72, 72, 73, 73, 79, 79, 80, 81, 89, 90, 90, 94, 94, 102, 103, 107, 107, 108, 111, 111, 111, 111, 111, 115, 120, 151, 152, 152, 161, 170, 176, 210, 210, 215, 216, 216, 219], "highest_longitudinal_frequency_at_gamma_cm-1": 252, "frequencies_at_zone_boundary_cm-1": {"Z": [17, 17, 17, 17, 32, 32, 32, 32, 35, 35, 47, 47, 53, 53, 53, 53, 61, 61, 73, 73, 73, 73, 82, 82, 82, 82, 96, 96, 104, 104, 104, 104, 104, 104, 110, 110, 110, 110, 110, 110, 115, 115, 152, 152, 156, 156, 173, 173, 213, 213, 213, 213, 237, 237], "R": [23, 23, 26, 26, 28, 28, 37, 37, 44, 44, 45, 45, 58, 58, 60, 60, 62, 62, 71, 71, 77, 77, 83, 83, 89, 89, 89, 89, 95, 95, 99, 99, 104, 104, 108, 108, 110, 110, 113, 113, 113, 113, 154, 154, 156, 156, 172, 172, 193, 193, 202, 202, 253, 253], "X": [25, 25, 26, 26, 33, 33, 39, 39, 39, 39, 47, 47, 55, 55, 55, 55, 67, 67, 72, 72, 75, 75, 80, 80, 85, 85, 94, 94, 99, 99, 103, 103, 105, 105, 107, 107, 107, 107, 112, 112, 112, 112, 154, 154, 155, 155, 172, 172, 194, 194, 217, 217, 242, 242], "A": [26, 26, 26, 26, 40, 40, 46, 46, 49, 49, 49, 49, 49, 49, 56, 56, 70, 70, 70, 70, 77, 77, 83, 83, 90, 90, 90, 90, 98, 98, 101, 101, 101, 101, 107, 107, 108, 108, 108, 108, 111, 111, 155, 155, 156, 156, 171, 171, 215, 215, 215, 215, 222, 222], "M": [27, 27, 38, 38, 38, 38, 40, 40, 47, 47, 48, 48, 54, 54, 59, 59, 63, 63, 67, 67, 77, 77, 80, 80, 89, 89, 98, 98, 98, 98, 102, 102, 103, 103, 105, 105, 108, 108, 109, 109, 112, 112, 151, 151, 160, 160, 171, 171, 212, 212, 217, 217, 218, 218]}, "dispersion_cm-1": {"(ζ, 0, 0)": {"ζ = 0": [-15, -15, 0, 0, 0, 32, 33, 34, 43, 43, 46, 49, 50, 51, 60, 61, 61, 71, 73, 73, 75, 79, 79, 79, 81, 89, 90, 94, 94, 98, 102, 103, 107, 107, 108, 111, 111, 111, 111, 111, 115, 120, 151, 152, 152, 161, 170, 176, 210, 210, 215, 216, 219, 251], "ζ = 1/4*": [4, 12, 14, 20, 28, 33, 34, 39, 39, 42, 45, 52, 52, 54, 56, 59, 59, 72, 73, 74, 74, 76, 81, 81, 82, 89, 89, 95, 99, 99, 102, 103, 104, 107, 107, 109, 109, 110, 111, 112, 114, 115, 152, 152, 153, 157, 170, 176, 202, 206, 215, 218, 224, 250], "ζ = 1/2": [25, 25, 26, 26, 33, 33, 39, 39, 39, 39, 47, 47, 55, 55, 55, 55, 67, 67, 72, 72, 75, 75, 80, 80, 85, 85, 94, 94, 99, 99, 103, 103, 105, 105, 107, 107, 107, 107, 112, 112, 112, 112, 154, 154, 155, 155, 172, 172, 194, 194, 217, 217, 242, 242]}, "(ζ, ζ, 0)": {"ζ = 0": [-15, -15, 0, 0, 0, 32, 33, 34, 43, 43, 46, 49, 50, 51, 60, 61, 61, 71, 73, 73, 75, 79, 79, 79, 81, 89, 90, 94, 94, 98, 102, 103, 107, 107, 108, 111, 111, 111, 111, 111, 115, 120, 151, 152, 152, 161, 170, 176, 210, 210, 215, 216, 219, 251], "ζ = 1/4*": [14, 22, 24, 26, 35, 35, 37, 39, 41, 43, 47, 50, 52, 54, 55, 57, 61, 69, 71, 72, 74, 76, 78, 83, 84, 90, 93, 96, 99, 99, 102, 102, 104, 105, 106, 108, 109, 110, 110, 110, 111, 114, 150, 153, 156, 158, 170, 175, 211, 216, 216, 218, 219, 233], "ζ = 1/2": [27, 27, 38, 38, 38, 38, 40, 40, 47, 47, 48, 48, 54, 54, 59, 59, 63, 63, 67, 67, 77, 77, 80, 80, 89, 89, 98, 98, 98, 98, 102, 102, 103, 103, 105, 105, 108, 108, 109, 109, 112, 112, 151, 151, 160, 160, 171, 171, 212, 212, 217, 217, 218, 218]}, "(0, 0, ζ)": {"ζ = 0": [-15, -15, 0, 0, 0, 32, 32, 34, 43, 43, 46, 46, 49, 50, 60, 61, 61, 71, 71, 73, 73, 79, 79, 79, 81, 90, 90, 94, 94, 102, 102, 103, 107, 107, 108, 111, 111, 111, 111, 111, 117, 120, 151, 152, 152, 161, 170, 176, 210, 210, 215, 216, 216, 252], "ζ = 1/4*": [-7, -7, 13, 13, 21, 30, 30, 35, 39, 39, 47, 49, 49, 53, 56, 58, 58, 70, 72, 72, 74, 74, 80, 80, 87, 87, 89, 99, 99, 101, 103, 103, 107, 107, 109, 110, 110, 111, 111, 111, 116, 118, 152, 152, 152, 159, 171, 175, 211, 211, 215, 215, 222, 248], "ζ = 1/2": [17, 17, 17, 17, 32, 32, 32, 32, 35, 35, 47, 47, 53, 53, 53, 53, 61, 61, 73, 73, 73, 73, 82, 82, 82, 82, 96, 96, 104, 104, 104, 104, 104, 104, 110, 110, 110, 110, 110, 110, 115, 115, 152, 152, 156, 156, 173, 173, 213, 213, 213, 213, 237, 237]}}, "density_of_states": {"bin_width_cm-1": 20, "percent_of_modes": [2, 12, 16, 11, 15, 22, 0, 7, 4, 1, 7, 2, 2], "percent_imaginary": 0.2}, "mean_frequency_cm-1": null, "zero_point_energy_meV_per_atom": null, "vibrational_entropy_J_per_K_mol_atoms": null, "isochoric_heat_capacity_J_per_K_mol_atoms": null}, "structure": {"cell": {"a": 7.163, "c": 10.763}, "sites": [["K", "4d", 0, 0.5, 0.25], ["Se", "2a", 0, 0, 0], ["Br", "4e", 0, 0, 0.2403], ["Br", "8h", 0.2053, 0.2957, 0]], "relaxed_in": "r²SCAN+rVV10", "starting_structure": "a calculated one from the Materials Cloud three-dimensional crystals database, as copied in the data set Massive Atomic Diversity"}, "ground_state": {"method": "r²SCAN+rVV10", "program": "our DFT code", "energy_above_hull_meV_per_atom": 0, "magnetic_order": "none"}, "notes_on_the_results": {"notes": ["There are imaginary modes at 1 of the 6 wavevectors that were calculated. The lowest calculated mode is 15i cm⁻¹ at Γ. It has 76% of its kinetic energy on Br and 24% on K. K moves furthest. So the crystal would probably distort at 0 K, unless zero-point motion prevents it. Heat can make such a structure stable, which harmonic phonons can't show.", "The sums over the modes don't count as values, since they need every mode to be real. With every imaginary mode, which is 0.2% of all, taken as a real one of the same size, the sums over the zone give a mean frequency of 99 cm⁻¹, a zero-point energy of 18.4 meV per atom, and at 298 K an entropy of 48.3 and a heat capacity of 24.3 J/(K·mol of atoms). The lowest gap in the spectrum runs from 120 to 150 cm⁻¹."]}, "run_times": {"this_property": ["Our DFT code, r²SCAN+rVV10 single point (18 atoms, 64 k-points): 22 s on 4 vCPUs (AMD EPYC).", "Our DFT code, r²SCAN+rVV10 single point, 39 runs: from 11 s (18 atoms, 64 k-points) to 40 s (36 atoms, 32 k-points) on 16 vCPUs (AMD EPYC), summing to 16 min.", "Our DFT code, r²SCAN DFPT permittivity and Born charges with their ground state (18 atoms, 36 k-points, further k-points of its own for the field's response): 22 s on 16 vCPUs (AMD EPYC).", "phonopy, phonon spectrum and thermal properties from given force constants (18 atoms): 3 s on 4 vCPUs (AMD EPYC).", "phonopy, phonon density of states from given force constants (18 atoms): 2 s on 4 vCPUs (AMD EPYC).", "phonopy, phonon dispersion from given force constants (18 atoms): 2 s on 4 vCPUs (AMD EPYC).", "Together these used 4.5 vCPU-hours."]}}